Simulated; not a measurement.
{"formula": "MoCrNi2", "space_group": "I4/mmm", "property": "optical response and colour of a metal", "method": {"name": "r²SCAN", "program": "dft", "known_error": "In our tests on 21 metals, its reflectance near 633 nm missed the measured one by 4 percentage points in the median, but by 19 to 28 in copper, TiN and AuAl₂, and in an earlier test by 38 in VN."}, "notes": ["The spectrum is that of independent particles, without local fields or spin–orbit coupling. The free electrons' damping isn't calculated, but taken as 0.1 eV. The transitions between bands are smeared by 0.1 eV, and their lifetimes, which would smooth peaks and dips, are left out.", "A reflectance is a flat surface's at normal incidence, and the colour is that of its mirror reflection in daylight. They and ε are means over polarisations. The film is free-standing and has that mean ε, and the sunlight is AM1.5G. The sphere is far smaller than the wavelength, and a value for a range is a mean over photon energy. The dip is the lowest clear local minimum from 390 to 750 nm, and its place is only rough.", "These are the figures of the magnetic order that is given, and can change much with that order. The plasma energy and colour can be far off if the moments are false.", "The lowest plasmon is taken as the first energy at which ε₁ rises through zero with an ε₂ under 2, or under 5 if that zero is sharp. The strongest peak of energy loss can lie far higher. Over 8 eV ε₁ often grazes zero, so the plasmon can be many eV wide, and another zero could have counted. Its energy hasn't been tested against measurement.", "The remaining notes are on the crystal's structure and ground state.", "r²SCAN puts the magnetic metals Cr, Fe and Co too low in energy beside many of their compounds, so one that has been made can seem unstable, most of all where that element is among its competing phases.", "r²SCAN can give a metal moments that are too large, or that the real one lacks, and can choose the wrong order."], "values": {"unscreened_plasma_energy_of_free_electrons_eV": 3.13, "least_unscreened_plasma_energy_over_polarisations_eV": 2.96, "polarisation_of_plasmon_and_onset": "none, as they are those of the mean ε", "lowest_plasmon_eV": 15.18, "interband_onset_eV": null, "reflectance_percent": {"450 nm": 61, "550 nm": 65, "633 nm": 65, "650 nm": 65}, "permittivity_at_633_nm": {"ε1": -1.5, "ε2": 42}, "dip_in_reflectance": {"wavelength_nm": 450, "reflectance_percent": 61}, "interband_ε2": {"0.5 eV": 76, "0.75 eV": 59, "1 eV": 57, "1.25 eV": 48, "1.5 eV": 45, "2 eV": 41, "3 eV": 26, "5 eV": 9.3}, "plasmonic_quality_−ε1/ε2_at_633_nm": 0.04, "colour_CIELAB": {"L*": 84, "a*": 0, "b*": 3, "C*": 3}, "sunlight_absorbed_by_an_opaque_piece_percent": 35, "daylight_through_a_10_nm_film_percent": 11, "width_of_hyperbolic_range_eV": 0.0, "absorption_of_a_small_sphere_in_water_um2_per_um3": {"400 to 700 nm": 8.5, "700 to 1350 nm": 3.1}, "mean_interband_ε2_from_800_to_2500_nm": 54}, "structure": {"cell": {"a": 3.612, "c": 7.484}, "sites": [["Mo", "2a", 0, 0, 0], ["Cr", "2b", 0, 0, 0.5], ["Ni", "4d", 0, 0.5, 0.25]], "relaxed_in": "r²SCAN", "starting_structure": "a calculated one from the Alexandria database"}, "ground_state": {"method": "r²SCAN", "program": "dft", "energy_above_hull_meV_per_atom": 114, "magnetic_order": "antiferromagnetic"}, "notes_on_the_results": {"notes": ["The free electrons' plasma energy is 3.13 eV (3.2 across c and 3.0 along c). The mean ε₁ first rises through zero at 0.61 eV, but with an ε₂ of 64 that is too damped to count as a plasmon. The lowest zero that is sharp, or has little loss, is the plasmon at 15.18 eV.", "The mean ε₂ of the transitions between bands is already over 1 at 0.3 eV, the lowest energy that is looked at, so no onset is given. A clear window, in which it stays under 1 just above the plasmon, is looked for only where the plasmon lies under 5 eV.", "At 633 nm, by axis, ε is −7.2 + 48i across c and 10 + 31i along c. Depending on the polarisation, it reflects 69% across c and 57% along c, a contrast of 12 points.", "The absorption of a small sphere of it in water has no strong, clear peak between 0.5 and 5 eV, but rises to 50 μm² per μm³ by 5 eV. The sphere's plasmon needs ε₁ near −3.5 and a small ε₂.", "From 0.54 eV to 1.49 eV, ε₁ is negative for one polarisation and positive for another, and that is the widest of several such stretches. But to count as hyperbolic it has to be larger in size than ε₂ in both, and no such range is 0.05 eV wide. Within that stretch it comes nearest at 0.64 eV, where ε is 18 + 60i across c and −21 + 65i along c."]}, "run_times": {"this_property": ["r²SCAN single point with independent-particle optics (8 atoms, 968 k-points, 484-point k-mesh for the optics, 138 bands, k·p interpolation between the k-points, spin-polarised): 4.6 min on 4 vCPUs (Intel Xeon)."]}}